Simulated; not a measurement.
{"material": "amorphous B₀.₅Ba₀.₅O₀.₉₁N₀.₂₃ on GaN", "family": "amorphous insulators on GaN and silicon carbide", "design": {"channel": "GaN", "host": "Ba", "guest": "B", "share": 0.5, "nitrogen": 0.2}, "what": "one cell of amorphous B₀.₅Ba₀.₅O₀.₉₁N₀.₂₃", "formula": "Ba26B26N12O47", "method": "Quenched from the melt with the learned potential PET-MAD, which also gave the vibrations, and relaxed with its cell in r²SCAN (our DFT code). The gap with vibrations is from one snapshot, so its difference from the gap at rest is noisy. A gap is at Γ. It passes over one filled level for every 20 anions, and up to as many empty ones that are spread over fewer than ten atoms. The optical permittivity is from r²SCAN in VASP.", "check_against_measurements": {"summary": "Barriers for holes were compared with 18 photoemission values from three groups, mostly of simple oxides on GaN. A change of insulator within one group's values was 0.63 eV off, against 1.03 eV for predicting no change, but among the metal oxides alone it was hardly better than predicting no change. Barriers for electrons failed the same check (1.6 eV off, no better than no change), and oxynitrides, the interface's own dipole and the other properties are unchecked.", "properties": {"barrier for holes": {"bar": "missed, with an error in a change of 0.63 eV, where 0.5 was allowed and predicting no change gives 1.03", "least_change_taken_as_resolved": "0.65 eV"}}, "failed": {"barrier for electrons": "an error in a change of 1.63 eV, against a bar of 0.50 and 1.60 for predicting no change"}}, "known_limit": "Against 12 measured cases on GaN and SiC, ten of this method's conduction edges were within about 0.8 eV, as often high as low. MgO's was about 3 eV too low, and that of an oxide of Al and Ti 1.5 eV too high. So a change in the barrier for electrons between insulators was no better than predicting none.", "caveats": ["By our own rule, a cell is partly crystallised if its cations' strongest Bragg peak is over half a perfect crystal's. Glassy ones have 0.15 to 0.4 of it, and some lie between.", "The hybrid's gaps of these glasses can miss those of real films by about 2 eV either way. Silica's is 9.9 eV against a measured 8.9 (Afanas'ev and Stesmans, 2000), and MgO's barriers on GaN are 2.3 eV for holes and 0.1 for electrons, against a measured 1.2 and 2.8 (Supardan and colleagues, 2019)."], "quench_ps": 13.8, "partly_crystallised": false, "density_g_cm3": 3.968, "optical_permittivity_zz": 2.957, "gap_ev": {"r2scan": 3.165, "hse06": 4.129, "dielectric_dependent_pbe0": 5.599, "dielectric_dependent_pbe0_with_vibrations": 5.181}, "cations": {"B": {"anions_around": 2.462, "median_bond_angstrom": 1.352}, "Ba": {"anions_around": 6.346, "median_bond_angstrom": 2.777}}, "largest_force_left_ev_angstrom": 0.033, "structure_from_learned_potential": {"lattice_angstrom": [[12.878, 0.0, 0.0], [0.0, 12.878, 0.0], [0.0, 0.0, 12.878]], "sites_fractional": [["B", 0.8041, 0.3362, 0.6121], ["O", 0.0145, 0.6236, 0.1204], ["Ba", 0.3348, 0.407, 0.9909], ["Ba", 0.2108, 0.7474, 0.0113], ["Ba", 0.0972, 0.8882, 0.4143], ["B", 0.9886, 0.706, 0.6189], ["B", 0.2083, 0.1274, 0.7131], ["O", 0.5761, 0.496, 0.8132], ["O", 0.5539, 0.3935, 0.5272], ["N", 0.9216, 0.3188, 0.9634], ["O", 0.787, 0.3849, 0.3094], ["B", 0.7668, 0.2785, 0.2976], ["Ba", 0.7609, 0.3721, 0.8352], ["O", 0.6098, 0.9787, 0.2842], ["O", 0.0055, 0.689, 0.3055], ["N", 0.3903, 0.0212, 0.1402], ["O", 0.0811, 0.2141, 0.1841], ["Ba", 0.285, 0.6852, 0.3139], ["O", 0.8633, 0.9322, 0.7101], ["B", 0.3643, 0.8233, 0.7415], ["O", 0.439, 0.5943, 0.3725], ["N", 0.376, 0.7659, 0.6401], ["B", 0.8766, 0.2405, 0.0104], ["B", 0.5849, 0.3706, 0.0487], ["O", 0.7235, 0.6981, 0.0786], ["O", 0.1755, 0.0887, 0.8035], ["O", 0.048, 0.5163, 0.7396], ["O", 0.2835, 0.8104, 0.4731], ["O", 0.9174, 0.9355, 0.9626], ["O", 0.5589, 0.7099, 0.6177], ["B", 0.134, 0.4461, 0.416], ["Ba", 0.9509, 0.3749, 0.1967], ["Ba", 0.215, 0.6413, 0.752], ["O", 0.269, 0.837, 0.7871], ["O", 0.3734, 0.0912, 0.5566], ["B", 0.6526, 0.9683, 0.371], ["B", 0.35, 0.1026, 0.0949], ["Ba", 0.5886, 0.8345, 0.9614], ["Ba", 0.8626, 0.5425, 0.4095], ["N", 0.1036, 0.9118, 0.1961], ["N", 0.5629, 0.0419, 0.9295], ["O", 0.3752, 0.8463, 0.2193], ["Ba", 0.106, 0.1804, 0.9707], ["B", 0.1634, 0.2841, 0.1692], ["O", 0.3684, 0.3323, 0.7997], ["O", 0.3157, 0.1756, 0.0375], ["B", 0.2706, 0.2989, 0.7891], ["B", 0.009, 0.6595, 0.2127], ["B", 0.3271, 0.3117, 0.2957], ["Ba", 0.5859, 0.4368, 0.3099], ["O", 0.4601, 0.8592, 0.4928], ["B", 0.5818, 0.0801, 0.8378], ["N", 0.2474, 0.2818, 0.2422], ["O", 0.8797, 0.5483, 0.8102], ["Ba", 0.6345, 0.1195, 0.1154], ["B", 0.723, 0.6635, 0.1734], ["B", 0.5041, 0.5388, 0.7619], ["O", 0.1969, 0.0736, 0.6213], ["B", 0.9527, 0.5624, 0.7326], ["O", 0.5199, 0.4223, 0.1001], ["O", 0.404, 0.3337, 0.3529], ["Ba", 0.885, 0.7168, 0.9435], ["Ba", 0.8389, 0.1103, 0.4999], ["O", 0.3924, 0.8603, 0.0348], ["N", 0.7208, 0.3983, 0.6231], ["O", 0.8396, 0.1633, 0.0615], ["O", 0.0494, 0.7808, 0.6017], ["N", 0.9266, 0.6266, 0.6394], ["O", 0.0679, 0.7328, 0.8773], ["N", 0.8848, 0.2742, 0.6167], ["O", 0.9823, 0.0423, 0.4033], ["O", 0.6697, 0.2473, 0.2683], ["Ba", 0.3512, 0.0013, 0.8957], ["Ba", 0.0693, 0.3396, 0.6564], ["O", 0.04, 0.4226, 0.3675], ["Ba", 0.9386, 0.0509, 0.2141], ["Ba", 0.4726, 0.2436, 0.6436], ["Ba", 0.1058, 0.2055, 0.391], ["O", 0.5924, 0.1133, 0.7428], ["O", 0.1597, 0.9724, 0.0109], ["Ba", 0.5783, 0.9134, 0.6477], ["Ba", 0.7198, 0.6217, 0.6897], ["O", 0.6918, 0.9572, 0.4602], ["O", 0.4523, 0.8578, 0.7912], ["O", 0.1853, 0.3288, 0.8443], ["O", 0.2288, 0.0539, 0.4435], ["O", 0.8498, 0.2105, 0.3107], ["O", 0.1937, 0.5303, 0.3935], ["O", 0.6452, 0.3134, 0.9972], ["B", 0.3707, 0.8151, 0.5319], ["B", 0.1333, 0.945, 0.1052], ["O", 0.1701, 0.3757, 0.4924], ["N", 0.4354, 0.5916, 0.7061], ["Ba", 0.0651, 0.9067, 0.7849], ["N", 0.735, 0.8067, 0.8033], ["B", 0.6467, 0.4411, 0.5467], ["O", 0.2534, 0.2264, 0.7039], ["B", 0.8004, 0.8717, 0.7578], ["B", 0.4621, 0.6897, 0.6531], ["Ba", 0.0649, 0.4855, 0.9432], ["B", 0.2718, 0.0737, 0.5382], ["N", 0.7218, 0.6286, 0.2692], ["O", 0.6742, 0.533, 0.4974], ["O", 0.1552, 0.3526, 0.0881], ["O", 0.2429, 0.5692, 0.9402], ["B", 0.3852, 0.9039, 0.1321], ["Ba", 0.3953, 0.9942, 0.3558], ["O", 0.7542, 0.95, 0.0687], ["Ba", 0.3616, 0.478, 0.5014], ["B", 0.8337, 0.9483, 0.0115], ["Ba", 0.5829, 0.7074, 0.4074]]}, "structure_after_r2scan": {"lattice_angstrom": [[12.6, -0.588, -0.073], [-0.588, 12.437, 0.35], [-0.073, 0.35, 12.779]], "sites_fractional": [["B", 0.7748, 0.3346, 0.6014], ["O", 0.0185, 0.6352, 0.1287], ["Ba", 0.3426, 0.4104, 0.9948], ["Ba", 0.2212, 0.7402, 0.0095], ["Ba", 0.0922, 0.8818, 0.4227], ["B", 0.958, 0.7205, 0.622], ["B", 0.2252, 0.135, 0.708], ["O", 0.5687, 0.4811, 0.8259], ["O", 0.5267, 0.4132, 0.5241], ["N", 0.9345, 0.2857, 0.8973], ["O", 0.7505, 0.354, 0.3286], ["B", 0.7152, 0.2475, 0.3132], ["Ba", 0.7443, 0.3447, 0.8279], ["O", 0.7045, 0.952, 0.229], ["O", 0.9892, 0.6946, 0.3115], ["N", 0.4268, 0.0414, 0.1432], ["O", 0.0692, 0.2094, 0.2013], ["Ba", 0.2893, 0.7165, 0.3302], ["O", 0.7648, 0.9403, 0.65], ["B", 0.3791, 0.8252, 0.7642], ["O", 0.4287, 0.5961, 0.3663], ["N", 0.386, 0.7745, 0.6627], ["B", 0.8948, 0.2255, 0.9766], ["B", 0.6254, 0.4017, 0.0676], ["O", 0.7075, 0.6783, 0.0729], ["O", 0.2099, 0.0902, 0.8044], ["O", 0.0329, 0.5049, 0.7388], ["O", 0.2344, 0.7607, 0.5359], ["O", 0.9602, 0.0132, 0.8903], ["O", 0.561, 0.7289, 0.6062], ["B", 0.1092, 0.4497, 0.4129], ["Ba", 0.9146, 0.3444, 0.2011], ["Ba", 0.2109, 0.6383, 0.7411], ["O", 0.2829, 0.8363, 0.8092], ["O", 0.3885, 0.0768, 0.5775], ["B", 0.6743, 0.964, 0.3204], ["B", 0.3714, 0.1167, 0.101], ["Ba", 0.6161, 0.8411, 0.9671], ["Ba", 0.8559, 0.5261, 0.4155], ["N", 0.1158, 0.9097, 0.2093], ["N", 0.605, 0.0623, 0.9319], ["O", 0.4426, 0.8731, 0.2489], ["Ba", 0.117, 0.1648, 0.9695], ["B", 0.1504, 0.2868, 0.1696], ["O", 0.3831, 0.3218, 0.8123], ["O", 0.3265, 0.1857, 0.0434], ["B", 0.28, 0.3021, 0.7882], ["B", 0.0054, 0.6672, 0.2202], ["B", 0.3138, 0.3053, 0.3072], ["Ba", 0.5606, 0.4359, 0.3168], ["O", 0.4037, 0.8467, 0.4787], ["B", 0.6166, 0.0956, 0.8338], ["N", 0.2471, 0.3006, 0.2303], ["O", 0.8654, 0.5358, 0.8126], ["Ba", 0.6526, 0.136, 0.1177], ["B", 0.711, 0.6446, 0.1709], ["B", 0.5012, 0.5289, 0.7706], ["O", 0.2021, 0.077, 0.6189], ["B", 0.9396, 0.5519, 0.7336], ["O", 0.538, 0.4282, 0.098], ["O", 0.3744, 0.3051, 0.388], ["Ba", 0.8834, 0.7027, 0.9536], ["Ba", 0.8207, 0.0945, 0.5003], ["O", 0.418, 0.8651, 0.061], ["N", 0.6914, 0.3915, 0.6224], ["O", 0.8621, 0.1685, 0.0597], ["O", 0.9951, 0.8179, 0.6049], ["N", 0.9169, 0.6202, 0.6379], ["O", 0.0679, 0.7249, 0.8769], ["N", 0.8561, 0.2773, 0.5972], ["O", 0.9748, 0.039, 0.4068], ["O", 0.6085, 0.2118, 0.3057], ["Ba", 0.3791, 0.0103, 0.9103], ["Ba", 0.0432, 0.3182, 0.6804], ["O", 0.0202, 0.4145, 0.3543], ["Ba", 0.9304, 0.0258, 0.2146], ["Ba", 0.4832, 0.2576, 0.6516], ["Ba", 0.1158, 0.1998, 0.4052], ["O", 0.6192, 0.1317, 0.7368], ["O", 0.182, 0.9616, 0.0187], ["Ba", 0.5482, 0.9381, 0.6218], ["Ba", 0.7103, 0.6269, 0.6937], ["O", 0.643, 0.967, 0.4139], ["O", 0.473, 0.8639, 0.8097], ["O", 0.195, 0.3297, 0.8403], ["O", 0.2493, 0.0445, 0.4471], ["O", 0.7919, 0.177, 0.2916], ["O", 0.1744, 0.5408, 0.3882], ["O", 0.7098, 0.3628, 0.0414], ["B", 0.3369, 0.7983, 0.5541], ["B", 0.1511, 0.9381, 0.1153], ["O", 0.1349, 0.3831, 0.5015], ["N", 0.4441, 0.59, 0.7085], ["Ba", 0.0893, 0.903, 0.776], ["N", 0.7649, 0.8055, 0.8127], ["B", 0.6283, 0.4532, 0.5465], ["O", 0.2576, 0.2447, 0.6907], ["B", 0.769, 0.8767, 0.7328], ["B", 0.4699, 0.6981, 0.658], ["Ba", 0.0585, 0.4797, 0.944], ["B", 0.2851, 0.0646, 0.545], ["N", 0.7133, 0.6101, 0.2696], ["O", 0.6706, 0.5496, 0.5014], ["O", 0.1386, 0.3472, 0.0786], ["O", 0.2468, 0.5683, 0.9326], ["B", 0.4281, 0.9181, 0.1518], ["Ba", 0.435, 0.0453, 0.3611], ["O", 0.8367, 0.9153, 0.0243], ["Ba", 0.3343, 0.4818, 0.5065], ["B", 0.8928, 0.9666, 0.9537], ["Ba", 0.583, 0.7208, 0.3942]]}, "run_times": ["r²SCAN and HSE06 on the channel's crystal in our DFT code (4 atoms): 11 s on 16 vCPUs (Intel Xeon).", "melt, quench and vibrations of the glass with PET-MAD, 6 runs (111 atoms): 1,633 to 2,477 s each on 4 vCPUs (AMD EPYC).", "r²SCAN relaxation of the glass in our DFT code, 6 runs (111 atoms): 252 to 804 s each on 16 vCPUs (AMD EPYC, Intel Xeon).", "levels of the glass in our DFT code, once with HSE06 and twice with dielectric-dependent PBE0, 6 runs (111 atoms): 382 to 798 s each on 16 vCPUs (Intel Xeon).", "melt and quench of the insulator on the channel with PET-MAD, 10 runs (296 atoms): 1,240 to 1,896 s each on 16 vCPUs (AMD EPYC).", "r²SCAN relaxation of the stack in our DFT code, 10 runs (386 atoms): 571 to 1,729 s each on 16 vCPUs (AMD EPYC, Intel Xeon)."]}